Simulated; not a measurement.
{"reaction": "SiCl2(thf) → SiCl2 + THF", "what": "Loss of thf from dichloro(tetrahydrofuran)silicon as a neutral molecule, in the gas", "ligands": {"thf": "tetrahydrofuran"}, "about": "Each species is calculated as one uncharged molecule in vacuum, in its lowest form found, whatever its form in a real solid, liquid or vapour. Molecules are chosen to fill series, and some have never been made.", "series": ["Loss of thf from MCl2(thf) as a neutral molecule, in the gas", "Loss of L from SiCl2L as a neutral molecule, in the gas"], "method": {"program": "The DFT code, in Gaussian basis sets, with all electrons and scalar relativity (X2C).", "structures": "Shapes, conformers and spins were searched with the learned potential OrbMol-v2. The lowest few of each spin were then relaxed in PBE0-D3(BJ), which also gave the harmonic vibrations. That used x2c-TZVPPall on C and H, and the energies' basis on other atoms.", "energies": "Single points on those structures, each with a search for lower electronic states, in x2c-TZVPPall (quadruple zeta from K on) with added diffuse functions, and with no counterpoise correction. Open shells are unrestricted, and so is a singlet where that lowers it. Each species has the spin that is lowest in ωB97M-V, which is the main method. ωB97M(2) is a double hybrid.", "CCSD(T)": "On restricted Hartree–Fock orbitals, in x2c-TZVPPall, plus MP2's change on going to x2c-QZVPPall with added diffuse functions. Hf to Hg instead have cc-pwCVTZ-PP and cc-pwCVQZ-PP, with core potentials. The valence is correlated, with any shells just under it, and the rest is frozen. It isn't extrapolated to a complete basis.", "thermal_terms": "An ideal gas at 1 bar, of rigid rotors with PBE0-D3(BJ)'s unscaled harmonic vibrations. The entropy of modes under about 100 cm⁻¹ is damped by Grimme's formula. Only one conformer counts, so entropies and free energies of floppy molecules are rough. All the methods share these terms, and the spin–orbit shift.", "charges_and_bond_orders": "Intrinsic charges and spin populations come from the DFT code's own form of intrinsic atomic orbitals, and bond orders are Wiberg–Mayer indices in similar orbitals.", "spin_orbit_coupling": "Only degenerate radicals' first-order lowering is counted, from their PBE0 orbitals, or for a free atom from the DFT code's built-in PBE atom."}, "check_against_measurements": "This reaction counts as unchecked, as the check had too few cases like it. On 25 measured binding enthalpies of neutral ligands (mostly CO on transition metals, and amines and ethers on group 13), ωB97M-V is off by a mean of 13 kJ/mol (12%), and misses the marks that were set beforehand.", "check_of_the_search": "Of 139 random reactions that were searched again, with 2.5 times the effort and other random starts, 0 of 263 species and 2 of 32 saddles came out over 4 kJ/mol lower. The largest fall in a barrier was 41 kJ/mol (13%). The reaction enthalpies moved by a mean of 0.1 kJ/mol (0.04%). That leaves out 1 whose repeat hadn't ended.", "products_less_reactants": {"enthalpy_at_298_K_kJ_per_mol": {"ωB97M-V": 79.2, "PBE0-D3(BJ)": 78.9, "r²SCAN-D4": 79.9, "ωB97M(2)": 80.0, "CCSD(T)": 77.3}, "agreement": "The 5 values agree on its sign. They span 3 kJ/mol, or 4% of ωB97M-V's.", "its_parts_kJ_per_mol": {"ωB97M-V electronic energy": 86.7, "spin–orbit shift": 0.0, "PBE0-D3(BJ) zero-point energy": -7.6, "heating to 298 K": 0.2}, "PBE0-D3(BJ)_entropy_at_298_K_J_per_mol_K": 167, "ωB97M-V_Gibbs_energy_at_1_bar_kJ_per_mol": {"298 K": 29, "500 K": -5, "700 K": -39}, "D3(BJ)_dispersion's_part_of_PBE0's_value_kJ_per_mol": 17.9}, "the_broken_bond_in_PBE0-D3(BJ)": {"ligand": "thf", "distances_Å": {"Si–O": 1.972}, "bond_order": 0.43, "relaxed_force_constant_N_per_m": 74, "ligand's_intrinsic_charge_e": 0.23, "ligand's_Bader_charge_e": 0.0, "electronic_energy_to_part_the_unrelaxed_fragments_kJ_per_mol": 98, "their_relaxation_afterwards_kJ_per_mol": {"the rest": -6, "the ligand": -6}}, "ceilings_on_the_rate": {"method": "A rough ceiling, as no path was searched: the equilibrium constant, times the rate at which the two products would rejoin if every collision of hard spheres 5 Å across did so, and at most kT/h. A barrier to rejoining, a change of spin or the need to line up makes the real rate lower, perhaps by powers of ten. It's the forward rate alone, in the high-pressure limit, so a small molecule at a reactor's pressure can be far slower, and a surface far faster. The rates aren't checked against measurements, and an error of 10 kJ/mol changes one 8-fold at 300 °C. The methods share their entropies, whose error can be tenfold too, and isn't in the spread.", "200 °C": {"log10_of_the_rate_per_s": {"ωB97M-V": 9.8, "PBE0-D3(BJ)": 9.9, "r²SCAN-D4": 9.8, "ωB97M(2)": 9.8, "CCSD(T)": 10.1}, "spread_across_methods_in_powers_of_ten": 0.3, "in_ωB97M-V": {"set_by": "the products' parting", "ΔH_kJ_per_mol": 77, "log10_of_the_prefactor_of_exp(−ΔH/RT)_per_s": 18.3}}, "300 °C": {"log10_of_the_rate_per_s": {"ωB97M-V": 11.3, "PBE0-D3(BJ)": 11.4, "r²SCAN-D4": 11.3, "ωB97M(2)": 11.3, "CCSD(T)": 11.5}, "spread_across_methods_in_powers_of_ten": 0.3, "in_ωB97M-V": {"set_by": "the products' parting", "ΔH_kJ_per_mol": 75, "log10_of_the_prefactor_of_exp(−ΔH/RT)_per_s": 18.2}}, "400 °C": {"log10_of_the_rate_per_s": {"ωB97M-V": 12.4, "PBE0-D3(BJ)": 12.4, "r²SCAN-D4": 12.3, "ωB97M(2)": 12.3, "CCSD(T)": 12.5}, "spread_across_methods_in_powers_of_ten": 0.2, "in_ωB97M-V": {"set_by": "the products' parting", "ΔH_kJ_per_mol": 73, "log10_of_the_prefactor_of_exp(−ΔH/RT)_per_s": 18.0}}}, "species": [{"species": "SiCl2(thf)", "name": "dichloro(tetrahydrofuran)silicon", "formula": "C4H8Cl2OSi", "spin": "singlet", "starts_relaxed": {"by the learned potential": 40, "by DFT, until clearly higher": 3}, "in_PBE0-D3(BJ)": {"bonds_to_the_centre": [{"ligand": "Cl", "count": 1, "distances_Å": {"Si–Cl": 2.155}, "bond_order": 0.86, "relaxed_force_constant_N_per_m": 167, "ligand's_intrinsic_charge_e": -0.4}, {"ligand": "Cl", "count": 1, "distances_Å": {"Si–Cl": 2.128}, "bond_order": 0.9, "relaxed_force_constant_N_per_m": 191, "ligand's_intrinsic_charge_e": -0.37}, {"ligand": "thf", "count": 1, "distances_Å": {"Si–O": 1.972}, "bond_order": 0.43, "relaxed_force_constant_N_per_m": 74, "ligand's_intrinsic_charge_e": 0.23}], "angles_degrees": {"Cl–Si–Cl": [100], "Cl–Si–O": [92]}, "centre's_charge_e": {"intrinsic": 0.53, "Bader": 1.55}, "dipole_moment_D": 6.36, "highest_filled_level_eV": -6.36, "orbital_gap_eV": 5.87, "zero_point_energy_kJ_per_mol": 322.3, "entropy_at_298_K_J_per_mol_K": 412, "strongest_harmonic_infrared_bands_[cm⁻¹,km/mol]": [[294, 75], [441, 133], [483, 75], [846, 85], [1052, 61]], "atoms_Å": "Si 0.000 0.000 0.000; Cl -0.328 -0.285 2.110; Cl -1.766 1.076 -0.499; C 1.611 3.095 2.090; C 2.858 2.711 1.304; C 2.415 1.447 0.605; O 1.004 1.667 0.321; C 0.497 2.786 1.116; H 1.513 2.470 2.979; H 1.601 4.140 2.397; H 3.109 3.484 0.574; H 3.729 2.538 1.934; H 2.496 0.572 1.255; H 2.907 1.248 -0.344; H 0.300 3.598 0.417; H -0.430 2.464 1.581"}}, {"species": "SiCl2", "name": "silicon dichloride", "formula": "Cl2Si", "spin": "singlet", "spins_tried": ["singlet", "triplet"], "starts_relaxed": {"by the learned potential": 14, "by DFT, until clearly higher": 6}, "in_PBE0-D3(BJ)": {"bonds_to_the_centre": [{"ligand": "Cl", "count": 2, "distances_Å": {"Si–Cl": 2.078}, "bond_order": 1.06, "relaxed_force_constant_N_per_m": 239, "ligand's_intrinsic_charge_e": -0.29}], "angles_degrees": {"Cl–Si–Cl": [101]}, "centre's_charge_e": {"intrinsic": 0.58, "Bader": 1.5}, "dipole_moment_D": 0.9, "highest_filled_level_eV": -7.79, "orbital_gap_eV": 4.89, "zero_point_energy_kJ_per_mol": 7.3, "entropy_at_298_K_J_per_mol_K": 282, "strongest_harmonic_infrared_bands_[cm⁻¹,km/mol]": [[196, 2], [512, 273]], "atoms_Å": "Si 0.000 0.000 0.000; Cl -1.897 -0.780 0.335; Cl 0.814 -1.434 -1.265"}}, {"species": "THF", "name": "tetrahydrofuran", "formula": "C4H8O", "smiles": "C1CCOC1", "spin": "singlet"}], "run_times": ["search over shapes, conformers and spins, with the learned potential OrbMol-v2, 3 runs (3 to 16 atoms): 11 to 108 s each on 4 vCPUs (AMD EPYC).", "PBE0-D3(BJ) relaxations and vibrations, in the DFT code (16 atoms): 151 s on 8 vCPUs (AMD EPYC).", "single points in four functionals, with PBE0's charges and bond orders, in the DFT code (16 atoms): 91 s on 8 vCPUs (AMD EPYC).", "PBE0-D3(BJ) relaxations and vibrations, in the DFT code, 2 runs (3 to 13 atoms): 22 to 36 s each on 4 vCPUs (AMD EPYC).", "single points in four functionals, with PBE0's charges and bond orders, in the DFT code, 2 runs (3 to 13 atoms): 12 to 46 s each on 4 vCPUs (AMD EPYC).", "CCSD(T) in a triple-zeta basis, and MP2 in a quadruple-zeta one, in the DFT code, 2 runs (13 to 16 atoms): 18 to 295 s each on 16 vCPUs (AMD EPYC).", "CCSD(T) in a triple-zeta basis, and MP2 in a quadruple-zeta one, in the DFT code (3 atoms): 5 s on 4 vCPUs (AMD EPYC).", "PBE0-D3(BJ) single points of the two unrelaxed fragments, in the DFT code (3 atoms): 10 s on 4 vCPUs (AMD EPYC)."]}